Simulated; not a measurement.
{"formula": "U2Cu2As3O", "space_group": "P4/nmm", "property": "altermagnetism and spin splitting", "method": {"name": "r²SCAN", "program": "dft", "known_error": "Its classing of a given order agreed with a second analysis for all 137 antiferromagnets in our tests, so it is as sure as the calculated order and structure."}, "notes": ["These values belong to the calculated collinear order, which may well not be the real one, and another order would have others.", "The values leave out spin–orbit coupling.", "The remaining notes are on the crystal's structure and ground state.", "A partly filled 5f shell has several states in r²SCAN, and a calculation can end in one that is up to 0.1 eV per atom above the lowest, with another gap and another ranking of the magnetic orders. In our tests, r²SCAN's volumes for metals with moments on uranium ran from 4% too small to 7% too large.", "The moments on uranium are the spins alone, without the orbital moment, which opposes the spin and is usually as large or larger. The real moments on uranium, and their order, may be quite different, and in many such metals they vanish.", "DFT can miss strong correlation in the 5f bands of uranium, so the real states at the Fermi level may be quite different.", "r²SCAN can give a metal moments that are too large, or that the real one lacks, and can choose the wrong order."], "values": {"is_altermagnet": false, "largest_spin_moment_within_a_sphere_μB": 2.29}, "structure": {"origin_choice": 2, "cell": {"a": 3.919, "c": 18.219}, "sites": [["U", "2c", 0.25, 0.25, 0.1271], ["U", "2c", 0.25, 0.25, 0.5708], ["Cu", "4f", 0.75, 0.25, 0.2723], ["As", "2a", 0.75, 0.25, 0], ["As", "2c", 0.25, 0.25, 0.3527], ["As", "2c", 0.25, 0.25, 0.8146], ["O", "2b", 0.75, 0.25, 0.5]], "relaxed_in": "r²SCAN", "starting_structure": "a calculated one from the Materials Project"}, "ground_state": {"method": "r²SCAN", "program": "dft", "energy_above_hull_meV_per_atom": 0, "magnetic_order": "antiferromagnetic"}, "notes_on_the_results": {"notes": ["In the calculated order, spins are opposed in all of the U2–U2 pairs at 3.79 Å and in none of the U1–U1 pairs at 3.92 Å. An element's sites are numbered as they come in the structure. The real crystal's pattern can be another.", "It isn't an altermagnet, since a translation takes one spin's atoms to the other's, which makes the two spins' bands the same at every k-point. None of the orders that were searched is one."]}}